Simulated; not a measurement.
{"material": "rutile TiO₂ with 1 Be for Ti and 2 Sb for Ti in 8 formula units, in the lowest arrangement found, stress-free", "wanted": "its energy against competing phases", "series": ["rutile TiO₂ with 1 Be for Ti in 8 formula units, made neutral, in the lowest arrangement found, stress-free: what makes it neutral changes", "rutile TiO₂ with 1 Be for Ti and 2 M for Ti in 8 formula units, in the lowest arrangement found, stress-free: M changes", "rutile TiO₂ with 1 M for Ti and 2 Sb for Ti in 8 formula units, in the lowest arrangement found, stress-free: M changes", "rutile TiO₂ with n times 1 Be for Ti and 2 Sb for Ti, in the lowest arrangement found, stress-free: the share changes"], "method": "Plane-wave PAW DFT in VASP 6.6.1 (a patched build, r10), at 0 K and without spin, in a neutral periodic cell, Ti₅BeSb₂O₁₆. It has a cutoff of 600 eV, mostly the GW potentials, a correction for Pulay stress, and 16 k-points, moved a quarter of a step off Γ. The learned potential PET-MAD relaxed all 12 distinct arrangements of the added and missing atoms. It then searched for distortions from 202 shaken starts, and PBEsol relaxed its lowest 4 minima and went on from the lowest. The arrangements had two searches, of which the second and longer favoured symmetric ones, and replaced the first only if PBEsol put it 3 meV per formula unit lower. As the cell repeats, its added Be and Sb atoms form an endless network of sites under 4.7 Å apart. Each functional relaxed the atoms and the lattice itself, and went on downhill wherever a vibration at Γ was unstable, alone or with a strain, whose stiffness was taken from the learned potential. So only distortions with this cell's period were tried. Each other phase has its own search and relaxations, in a cell and on a k-mesh of its own. The α-PbO₂-type cell had no test of its vibrations in DFT. HSE06's energies are for the r²SCAN+rVV10 structures, as PBEsol's on a fine k-mesh plus the hybrid's change from it on a coarse one.", "definitions": "A formula unit is that of the undoped host, TiO₂, with its share of any added or missing atoms. Energies have no zero-point or thermal part, and no surfaces. A cell's framework is the bonds of the cations on Ti's sites, up to 1.3 times each one's mean length. The cell counts as its phase while it keeps most of the ideal framework's bonds, gains few others, and keeps roughly its shape, so it may be tilted, distorted, or rebuilt around a dopant. Coordinations are Hoppe's effective ones.", "known_errors": ["Against measurements, where the first method is judged by marks that were set beforehand.", "The enthalpy from undoped rutile to anatase, brookite and α-PbO₂-type TiO₂, in r²SCAN+rVV10, PBEsol, the LDA and HSE06: 3 changes are off by 169%, 287%, 240% and 305% of their mean size (mark 50%); the sign is right in 0, 0, 0 and 0 of 3 (mark 100%). That misses.", "Every method here puts undoped anatase, brookite and α-PbO₂-type TiO₂ below rutile, though all three are measured to lie above it.", "In four cases, finer k-meshes moved these energies by up to 1.5 meV per formula unit (6% of that difference), and HSE06's by up to 4 meV (1% of that one).", "A doped cell is one arrangement, and not an average over them. So the arrangement, and the cell's shape, can decide the sign of a change, and of a trend with the share.", "The learned potential slightly favours polar forms. Of the first 135 cells that were searched again from another seed, two ended lower, by 1 and 4 meV per formula unit. "], "doubts": ["Some of these results are doubtful; see the notes after them."], "the anatase phase's energy over the rutile one's, in meV per formula unit": {"r²SCAN+rVV10": 122.1, "PBEsol": 73.5, "LDA": 104.8, "HSE06": 48.3, "methods_agree_on_the_sign": "yes"}, "the α-PbO₂-type phase's energy over the rutile one's, in meV per formula unit": {"r²SCAN+rVV10": -0.2, "PBEsol": 6.7, "LDA": -5.3, "HSE06": 23.6, "methods_agree_on_the_sign": "no"}, "changes": {"from": "rutile TiO₂, stress-free", "the anatase phase's energy over the rutile one's, in meV per formula unit": {"r²SCAN+rVV10": 126.4, "PBEsol": 136.3, "LDA": 139.4, "HSE06": 139.6, "methods_agree_on_the_sign": "yes"}, "the α-PbO₂-type phase's energy over the rutile one's, in meV per formula unit": {"r²SCAN+rVV10": 26.4, "PBEsol": 29.1, "LDA": 23.2, "HSE06": 29.8, "methods_agree_on_the_sign": "yes"}}, "each_phase_in_r²SCAN+rVV10": {"rutile": {"space_group": "P1", "a_b_c_A": [4.596, 4.702, 2.959], "volume_per_formula_unit_A3": 31.97, "mean_bond_A_and_coordination": {"Be": [1.617, 3.4], "Sb": [1.985, 5.9], "Ti": [1.932, 5.4]}, "framework's_bonds": {"ideal": 48, "lost": 3, "new": 1}, "largest_shift_from_an_ideal_site_A": 1.45, "HSE06_gap_eV": 3.54}, "anatase": {"space_group": "P1", "a_b_c_A": [3.811, 3.813, 9.649], "volume_per_formula_unit_A3": 35.04, "mean_bond_A_and_coordination": {"Ti": [1.938, 5.6], "Sb": [1.97, 5.9], "Be": [1.572, 3.0]}, "framework's_bonds": {"ideal": 48, "lost": 3, "new": 0}, "largest_shift_from_an_ideal_site_A": 0.88, "HSE06_gap_eV": 3.84}, "α-PbO₂-type": {"space_group": "P1", "a_b_c_A": [4.571, 5.573, 4.907], "volume_per_formula_unit_A3": 31.25, "mean_bond_A_and_coordination": {"Sb": [1.98, 6.0], "Ti": [1.927, 5.2], "Be": [1.656, 3.6]}, "framework's_bonds": {"ideal": 48, "lost": 3, "new": 1}, "largest_shift_from_an_ideal_site_A": 1.24, "HSE06_gap_eV": 4.03}}, "notes_on_the_results": {"doubts": ["The rutile cell is partly rebuilt, since its framework has 1 bond that the ideal phase lacks.", "The α-PbO₂-type cell is partly rebuilt, since its framework has 1 bond that the ideal phase lacks."]}, "run_times": ["a search with the learned potential PET-MAD, 3 runs (24 atoms): 94 to 127 s each on 16 vCPUs (AMD EPYC, Intel Xeon).", "a search with the learned potential PET-MAD, 3 runs (24 atoms): 102 to 308 s each on 32 vCPUs (AMD EPYC, Intel Xeon).", "PBEsol relaxation in VASP, 19 runs (24 atoms): 68 to 427 s each on 16 vCPUs (AMD EPYC, Intel Xeon).", "PBEsol forces on displaced atoms in VASP, 18 runs (24 atoms): 541 to 1,485 s each on 16 vCPUs (AMD EPYC, Intel Xeon).", "r²SCAN+rVV10 relaxation in VASP, 3 runs (24 atoms): 358 to 920 s each on 16 vCPUs (AMD EPYC, Intel Xeon).", "PBEsol permittivity and Born charges by perturbation theory in VASP, 3 runs (24 atoms): 1,035 to 1,876 s each on 16 vCPUs (AMD EPYC, Intel Xeon).", "r²SCAN+rVV10 forces on displaced atoms in VASP, 8 runs (24 atoms): 679 to 1,112 s each on 16 vCPUs (AMD EPYC, Intel Xeon).", "r²SCAN+rVV10 relaxation under constant forces in VASP, 4 runs (24 atoms): 617 to 1,651 s each on 16 vCPUs (AMD EPYC, Intel Xeon).", "r²SCAN+rVV10 levels on a fine mesh in VASP (24 atoms): 784 s on 16 vCPUs (AMD EPYC).", "PBEsol relaxation under constant forces in VASP, 2 runs (24 atoms): 302 to 398 s each on 16 vCPUs (AMD EPYC).", "PBEsol levels on a fine mesh in VASP, 4 runs (24 atoms): 187 to 477 s each on 16 vCPUs (AMD EPYC).", "LDA relaxation in VASP, 3 runs (24 atoms): 84 to 280 s each on 16 vCPUs (AMD EPYC, Intel Xeon).", "LDA forces on displaced atoms in VASP, 7 runs (24 atoms): 98 to 1,361 s each on 16 vCPUs (AMD EPYC).", "LDA permittivity and Born charges by perturbation theory in VASP (24 atoms): 1,316 s on 16 vCPUs (AMD EPYC).", "LDA relaxation under constant forces in VASP, 2 runs (24 atoms): 211 to 294 s each on 16 vCPUs (AMD EPYC).", "LDA levels on a fine mesh in VASP (24 atoms): 189 s on 16 vCPUs (Intel Xeon).", "HSE06 single point in VASP, 3 runs (24 atoms): 553 to 973 s each on 32 vCPUs (AMD EPYC, Intel Xeon).", "dielectric-dependent hybrid single point in VASP (24 atoms): 700 s on 32 vCPUs (AMD EPYC)."]}